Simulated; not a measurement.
{"formula": "Ta3NbV4O20", "space_group": "Pm", "property": "relaxed structure and formation energy", "method": {"name": "r²SCAN", "program": "dft", "known_error": "On oxides and halides in our tests, it missed measured formation enthalpies by 0.07 eV per atom and volumes by 1% on average. Its competing phases and elements may have used any of our builds. Put on one zero, their energies agreed within 0.13 meV per atom in nine of ten, but about one magnetic run in fifty ended in another state."}, "notes": ["A learned potential took the relaxation's first steps, and DFT finished it. No distortion of lower symmetry was looked for, except any that an order of spins or orbitals brings, so the crystal may be unstable against one.", "The values with spin–orbit coupling rest on a further run, with no atom moved. All the others leave it out.", "The hull is built from a list of measured and predicted phases of these elements, in the same method. Most of those were relaxed by a learned potential and then loosely by DFT, which in a few left the potential's cell as it was.", "In our tests the cohesive energies of 22 transition metals missed by 0.4 eV per atom on average, and a compound carries its elements' errors in proportion.", "A label such as Ta1 counts that element's sites, in the structure's order.", "The formation energy is relative to bcc Ta, bcc Nb, bcc V and O₂ molecules.", "Our list of phases has no other structure of this formula, so none was compared.", "The relaxed crystal is itself among the listed phases, one from the Materials Project.", "In our tests on thirteen oxides of pentavalent V, the gap in r²SCAN was from 13% narrower than the measured one to 30% wider, and more often wider."], "structure": {"cell": {"a": 6.975, "b": 5.552, "c": 11.898, "beta": 90.06}, "sites": [["Ta", "1a", 0, 0, 0], ["Ta", "1a", 0.1834, 0, 0.5006], ["Ta", "1b", 0.498, 0.5, 0.6179], ["Nb", "1b", 0.6863, 0.5, 0.1178], ["V", "1a", 0.3704, 0, 0.2138], ["V", "1a", 0.8108, 0, 0.7136], ["V", "1b", 0.3107, 0.5, 0.9049], ["V", "1b", 0.8698, 0.5, 0.4054], ["O", "1a", 0.0179, 0, 0.6369], ["O", "1a", 0.1627, 0, 0.1357], ["O", "1a", 0.3119, 0, 0.3552], ["O", "1a", 0.8668, 0, 0.8549], ["O", "1b", 0.3692, 0.5, 0.7643], ["O", "1b", 0.5161, 0.5, 0.9826], ["O", "1b", 0.6619, 0.5, 0.4818], ["O", "1b", 0.8139, 0.5, 0.264], ["O", "2c", 0.1815, 0.2503, 0.9351], ["O", "2c", 0.3401, 0.2501, 0.5598], ["O", "2c", 0.4982, 0.2486, 0.1834], ["O", "2c", 0.6828, 0.2496, 0.6825], ["O", "2c", 0.84, 0.2501, 0.0591], ["O", "2c", 0.9975, 0.2505, 0.4365]], "relaxed_in": "r²SCAN", "before_relaxation": {"source": "a calculated one from the Materials Project", "space_group": "Pm", "cell": {"a": 7.071, "b": 5.628, "c": 12.061, "beta": 90.08}, "sites": [["Ta", "1a", 0, 0, 0], ["Ta", "1a", 0.1821, 0, 0.5012], ["Ta", "1b", 0.4968, 0.5, 0.6158], ["Nb", "1b", 0.6848, 0.5, 0.1155], ["V", "1a", 0.3701, 0, 0.2146], ["V", "1a", 0.8067, 0, 0.7141], ["V", "1b", 0.3069, 0.5, 0.9024], ["V", "1b", 0.8713, 0.5, 0.4038], ["O", "1a", 0.0141, 0, 0.6347], ["O", "1a", 0.1621, 0, 0.1344], ["O", "1a", 0.3113, 0, 0.3569], ["O", "1a", 0.8656, 0, 0.8557], ["O", "1b", 0.3656, 0.5, 0.761], ["O", "1b", 0.5136, 0.5, 0.9812], ["O", "1b", 0.6633, 0.5, 0.4827], ["O", "1b", 0.8131, 0.5, 0.2621], ["O", "2c", 0.1786, 0.2481, 0.9333], ["O", "2c", 0.3389, 0.2501, 0.5589], ["O", "2c", 0.4973, 0.2507, 0.1842], ["O", "2c", 0.6787, 0.2518, 0.6834], ["O", "2c", 0.8392, 0.2492, 0.0581], ["O", "2c", 0.999, 0.2482, 0.4342]]}}, "values": {"formation_energy_eV_per_atom": -2.805, "energy_above_hull_meV_per_atom": 0, "cohesive_energy_eV_per_atom": 6.58, "band_gap_eV": 2.49, "gap_is_direct": false, "least_direct_gap_eV": 2.52, "density_g_per_cm3": 4.18, "volume_Å3_per_atom": 16.45, "magnetic_order": "none", "formation_energy_with_spin_orbit_eV_per_atom": -2.803, "band_gap_with_spin_orbit_eV": 2.48, "least_direct_gap_with_spin_orbit_eV": 2.51, "dimensions_of_bonding": 3, "is_polar": true, "nearest_neighbours_Å": {"V–O": 1.68, "Nb–O": 1.89, "Ta–O": 1.9}, "neighbours": {"Ta1, Ta2 and Ta3": "6 O at 1.90 to 2.05 Å [TaO₆ octahedron, angles 86 to 94°]", "Nb": "6 O at 1.89 to 2.07 Å [NbO₆ octahedron, angles 85 to 95°]", "V1, V2, V3 and V4": "4 O at 1.68 to 1.73 Å [VO₄ tetrahedron]", "O1, O2, O3, O4, O5, O7, O9, O12 and O14": "1 V at 1.69 to 1.73 Å and 1 Ta at 1.95 to 2.05 Å (V–O–Ta 157 to 167°)", "O6, O8 and O11": "1 V at 1.68 to 1.73 Å and 1 Nb at 1.95 to 2.07 Å (V–O–Nb 159 to 166°)", "O10": "2 Ta at 1.90 Å (180° apart)", "O13": "1 Nb at 1.89 Å and 1 Ta at 1.92 Å (Nb–O–Ta 179°)"}, "shortest_distances_of_other_pairs_Å": {"Ta–V": 3.62, "Nb–V": 3.64, "Ta–Ta": 3.8, "Ta–Nb": 3.8}, "lowest_mixture_of_other_formulas": [{"formula": "TaVO5", "space_group": "Pnma", "share_of_atoms": 0.75, "formation_energy_eV_per_atom": -2.834, "structure_is_from": "the Materials Project"}, {"formula": "NbVO5", "space_group": "Pnma", "share_of_atoms": 0.25, "formation_energy_eV_per_atom": -2.718, "structure_is_from": "the Materials Project"}], "energy_above_that_mixture_meV_per_atom": 0}, "notes_on_the_results": {"notes": ["Through its 6 O, Ta1 shares corners with 2 Nb and 4 V. Through their 6 O, Ta2 and Ta3 each share corners with 2 Ta (Ta–O–Ta 180°) and 4 V. Through its 6 O, Nb shares corners with 2 Ta and 4 V. Through its 4 O, V1 shares corners with 2 Ta and 2 Nb. Through its 4 O, V2 shares corners with 4 Ta. Through their 4 O, V3 and V4 each share corners with 3 Ta and 1 Nb.", "No moments survive from a start with parallel spins.", "The band gap is indirect, from the zone-boundary point k = (0.5, 0, −0.5) to Γ. The least direct gap lies at Γ. Here k is in the reciprocal axes of the conventional cell."]}, "run_times": {"relaxation_and_ground_state": ["The learned potential PET-OMat, first guess at the structure, which DFT may not use (28 atoms): 17 s on 4 vCPUs (AMD EPYC).", "r²SCAN single point, 3 runs (28 atoms): from 30 s (24 k-points, spin-polarised) to 39 s (80 k-points) on 4 vCPUs, summing to 1.7 min.", "r²SCAN relaxation (28 atoms, 24 k-points, 8 steps): 61 s on 4 vCPUs (Intel Xeon 6975P-C).", "r²SCAN single point with band energies, 3 runs (28 atoms, 24 k-points): from 56 s (bands at 10 k-points) to 95 s (bands at 59 k-points) on 4 vCPUs, summing to 3.8 min.", "r²SCAN+SOC single point with band energies (28 atoms, 18 k-points, bands at 11 k-points): 26 s on 16 vCPUs (AMD EPYC).", "Together these used 34 vCPU-minutes."]}}